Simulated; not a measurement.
{"formula": "C10H8N4O2", "space_group": "P2_1/c", "property": "band gap", "method": {"name": "HSE06, without phonons or spin–orbit coupling, but for the values that name the coupling", "program": "dft", "known_error": ""}, "notes": ["HSE06's band edges were sought on its k-mesh, at points where the ground state's bands lie at or near their edges, and where its own levels pointed to a narrower gap. So a place that symmetry doesn't fix is usually taken from those bands, and is only rough.", "Coordinates of k are in the reciprocal axes of the conventional cell."], "values": {"band_gap_eV": 2.29, "gap_type": "indirect", "valence_top_at": "near k = (0.39, 0, −0.65)", "conduction_bottom_at": "zone-boundary point k = (0, 0.5, 0.5)", "least_direct_gap_eV": 2.32, "least_direct_gap_at": "near k = (0.39, 0, −0.65)", "band_gap_with_spin_orbit_eV": 2.29}, "structure": {"cell": {"a": 4.758, "b": 16.393, "c": 6.384, "beta": 107.5}, "sites": [["C", "4e", 0.0231, 0.0832, 0.4509], ["C", "4e", 0.1285, 0.5567, 0.889], ["C", "4e", 0.1463, 0.0275, 0.3455], ["C", "4e", 0.1756, 0.1963, 0.2812], ["C", "4e", 0.3817, 0.6019, 0.6569], ["H", "4e", 0.081, 0.1721, 0.1161], ["H", "4e", 0.1404, 0.2384, 0.783], ["H", "4e", 0.2568, 0.0462, 0.2272], ["H", "4e", 0.4095, 0.1813, 0.3415], ["O", "4e", 0.0248, 0.1628, 0.4262], ["N", "4e", 0.2391, 0.6158, 0.799], ["N", "4e", 0.486, 0.0993, 0.9704]], "relaxed_in": "r²SCAN+rVV10", "starting_structure": "a measured one from the Crystallography Open Database"}, "ground_state": {"method": "r²SCAN+rVV10", "program": "dft", "energy_above_hull_meV_per_atom": 374, "band_gap_eV": 1.6, "magnetic_order": "none"}, "notes_on_the_results": {"notes": ["Spin–orbit coupling doesn't change the gap in r²SCAN on this structure, and so is taken not to change HSE06's.", "The remaining notes are on the crystal's structure and ground state.", "Its volume ends 6% smaller than in the measured structure from which it began. The calculation leaves out thermal and zero-point expansion."]}, "run_times": {"this_property": ["HSE06 single point with band energies (48 atoms, 20 k-points, bands at 8 k-points): 46 s on 16 vCPUs (Intel Xeon).", "r²SCAN single point (48 atoms, 20 k-points): 23 s on 4 vCPUs (Intel Xeon).", "r²SCAN single point (48 atoms, 80 k-points): 17 s on 16 vCPUs (Intel Xeon).", "r²SCAN single point with band energies, 3 runs (48 atoms, 20 k-points): from 10 s (bands at 10 k-points) to 20 s (bands at 62 k-points) on 16 vCPUs (Intel Xeon), summing to 42 s.", "r²SCAN+SOC single point with band energies (48 atoms, 20 k-points, with a search for the band edges over many further k-points): 67 s on 16 vCPUs (Intel Xeon).", "Together these used 47 vCPU-minutes.", "Of these, the runs added for a study of the band edges with spin–orbit coupling (methods run: r²SCAN, r²SCAN+SOC) used 35 vCPU-minutes.", "A calculation may also rest on runs that weren't added for it."]}}